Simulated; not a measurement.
{"formula": "Mn2Ni5Pt", "space_group": "Pbam", "property": "relaxed structure and formation energy", "method": {"name": "r²SCAN", "program": "dft", "known_error": "On magnetic metals in our tests, it missed measured formation enthalpies by 0.08 eV per atom and volumes by 2% on average. Its competing phases and elements may have used any of our builds. Put on one zero, their energies agreed within 0.13 meV per atom in nine of ten, but about one magnetic run in fifty ended in another state."}, "notes": ["A learned potential took the relaxation's first steps, and DFT finished it. No distortion of lower symmetry was looked for, except any that an order of spins or orbitals brings, so the crystal may be unstable against one.", "The values with spin–orbit coupling rest on a further run, with no atom moved and the spins started along c. All the others leave it out.", "The hull is built from a list of measured and predicted phases of these elements, in the same method. Most of those were relaxed by a learned potential and then loosely by DFT, which in a few left the potential's cell as it was.", "In our tests the cohesive energies of 22 transition metals missed by 0.4 eV per atom on average, and a compound carries its elements' errors in proportion.", "The states at the Fermi level are averaged over about 0.1 eV.", "A label such as Ni1 counts that element's sites, in the structure's order.", "The formation energy is relative to antiferromagnetic δ-Mn (lower in r²SCAN than its usual form), ferromagnetic fcc Ni and fcc Pt.", "Our list of phases has no other structure of this formula, so none was compared.", "r²SCAN can give a metal moments that are too large, or that the real one lacks, and can choose the wrong order."], "structure": {"cell": {"a": 5.125, "b": 10.243, "c": 3.622}, "sites": [["Mn", "4g", 0.2406, 0.1293, 0], ["Ni", "2b", 0, 0, 0.5], ["Ni", "4g", 0.2456, 0.8722, 0], ["Ni", "4h", -0.003, 0.2477, 0.5], ["Pt", "2d", 0, 0.5, 0.5]], "relaxed_in": "r²SCAN", "before_relaxation": {"source": "a calculated one from the Alexandria database", "space_group": "Pbam", "cell": {"a": 5.179, "b": 10.347, "c": 3.597}, "sites": [["Mn", "4g", 0.2437, 0.1293, 0], ["Ni", "2b", 0, 0, 0.5], ["Ni", "4g", 0.2426, 0.8718, 0], ["Ni", "4h", 0.0016, 0.2477, 0.5], ["Pt", "2d", 0, 0.5, 0.5]]}}, "values": {"formation_energy_eV_per_atom": -0.274, "energy_above_hull_meV_per_atom": 18, "cohesive_energy_eV_per_atom": 4.7, "band_gap_eV": 0.0, "states_at_fermi_level_per_eV_per_atom": 0.43, "unenhanced_sommerfeld_coefficient_mJ_per_K2_per_mol_of_atoms": 1.0, "density_g_per_cm3": 10.45, "volume_Å3_per_atom": 11.88, "magnetic_order": "ferromagnetic", "kind_of_order_is_decided_in_this_method": true, "net_moment_μB_per_formula_unit": 11.02, "formation_energy_with_spin_orbit_eV_per_atom": -0.271, "band_gap_with_spin_orbit_eV": 0.0, "states_at_fermi_level_with_spin_orbit_per_eV_per_atom": 0.45, "dimensions_of_bonding": 3, "is_polar": false, "nearest_neighbours_Å": {"Mn–Ni": 2.49, "Ni–Ni": 2.52, "Ni–Pt": 2.56}, "neighbours": {"Mn": "10 Ni at 2.49 to 2.63 Å and 2 Pt at 2.61 Å [cuboctahedron]", "Ni1": "6 Ni (2 at 2.54 and 4 at 2.56 Å), 4 Mn at 2.56 Å and 2 Pt at 2.56 Å [cuboctahedron]", "Ni2": "4 Mn (2 at 2.49 and 2 at 2.63 Å), 6 Ni (2 at 2.52, 2 at 2.56 and 2 at 2.58 Å) and 2 Pt at 2.59 Å [cuboctahedron]", "Ni3": "4 Mn (2 at 2.51 and 2 at 2.57 Å), 7 Ni at 2.52 to 2.58 Å and 1 Pt at 2.58 Å [cuboctahedron]", "Pt": "8 Ni (2 at 2.56, 2 at 2.58 and 4 at 2.59 Å) and 4 Mn at 2.61 Å [cuboctahedron]"}, "shortest_distances_of_other_pairs_Å": {"Mn–Mn": 3.56, "Pt–Pt": 3.62}, "lowest_mixture_of_other_formulas": [{"formula": "MnNi3", "space_group": "Pm-3m", "share_of_atoms": 0.5, "formation_energy_eV_per_atom": -0.203, "structure_is_from": "the Materials Project"}, {"formula": "MnPt", "space_group": "P4/mmm", "share_of_atoms": 0.25, "formation_energy_eV_per_atom": -0.76, "structure_is_from": "the Materials Project"}, {"formula": "Ni", "share_of_atoms": 0.25}], "energy_above_that_mixture_meV_per_atom": 18}, "notes_on_the_results": {"notes": ["The relaxed crystal is itself among the listed phases, one from Alexandria."]}, "run_times": {"relaxation_and_ground_state": ["The learned potential PET-OMat, first guess at the structure, which DFT may not use (16 atoms): 8 s on 4 vCPUs (AMD EPYC).", "r²SCAN single point (16 atoms, 60 k-points, spin-polarised): 26 s on 4 vCPUs (Intel Xeon).", "r²SCAN single point, 21 runs (spin-polarised): from 9 s (16 atoms, 270 k-points, light settings) to 2.0 min (32 atoms, 112 k-points, light settings) on 16 vCPUs, summing to 16 min.", "r²SCAN relaxation, 2 runs (spin-polarised, 5 steps): 37 s (16 atoms, 216 k-points) and 97 s (32 atoms, 108 k-points) on 16 vCPUs (Intel Xeon).", "r²SCAN single point with band energies (16 atoms, 448 k-points, bands at 228 k-points, spin-polarised): 89 s on 16 vCPUs (Intel Xeon).", "r²SCAN single point with density of states (16 atoms, 96 k-points, 768-point k-mesh for the density of states, spin-polarised): 16 s on 16 vCPUs (AMD EPYC).", "r²SCAN+SOC single point with density of states (16 atoms, 96 k-points, 768-point k-mesh for the density of states): 2.3 min on 16 vCPUs (Intel Xeon).", "Together these used 5.9 vCPU-hours."]}}